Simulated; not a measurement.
{"formula": "Hf2CuAl3", "space_group": "P6_3/mmc", "property": "Bader charges", "method": {"name": "r²SCAN, with Bader's analysis of the density", "program": "our DFT code", "known_error": "In our tests on over 100 crystals, our DFT code's and VASP's mean charges of an element differed by 0.01 e in the median, and by about 0.3 e at most, in perchlorates, where our DFT code's match a calculation with all the electrons."}, "notes": ["A Bader charge is not an oxidation state: in a salt it's usually smaller, and in an alloy it also counts how the atoms share the space.", "Our own script averages the atoms' charges, and gives any maximum of the density on a bond between two like atoms of a non-metal or metalloid to those atoms.", "Electrons between the atoms, as in an electride, count as an atom's unless the density has a maximum there.", "The values leave out spin–orbit coupling."], "caution": "The crystal's structure or ground state is in some doubt; see the notes after the results.", "structure": {"cell": {"a": 5.264, "c": 8.206}, "sites": [["Hf", "4f", "1/3", "2/3", 0.0673], ["Cu", "2a", 0, 0, 0], ["Al", "6h", 0.8312, 0.6624, 0.25]], "relaxed_in": "r²SCAN", "starting_structure": "a calculated one from the Alexandria database"}, "values": {"mean_charges_e": {"Hf": 0.96, "Cu": -1.71, "Al": -0.07}, "mean_basin_volumes_Å3": {"Hf": 16.9, "Cu": 19.8, "Al": 14.9}}, "ground_state": {"method": "r²SCAN", "program": "our DFT code", "energy_above_hull_meV_per_atom": 5, "magnetic_order": "ferromagnetic"}, "notes_on_the_results": {"notes": ["The remaining notes are on the crystal's structure and ground state.", "The crystal lies 5 meV per atom above another structure of this formula, one from the Materials Project in space group R-3m.", "DFT often gives a metal weak moments that the real one lacks, so this one's may not be real."]}, "run_times": {"this_property": ["Our DFT code, r²SCAN single point with Bader charges, 2 runs (12 atoms, 864 k-points, spin-polarised): 45 to 56 s each on 16 vCPUs."]}}